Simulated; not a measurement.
{"material": "amorphous SiO₂/largely crystalline HfO₂ with an oxide layer of 75% Tm and 25% Po", "family": "dipole layers between amorphous silica and largely crystalline hafnia", "design": {"dopant": "Po", "codopant": "Tm", "share": 75}, "added_cations_1e14_per_cm2": {"Po": 1.81, "Tm": 5.44}, "method": "Learned potentials made this structure. NEP89 quenched the two films, and PET-MAD relaxed them, and then, with every mass set to 25 u, melted the middle of the stack at 5000 K, held it at 3200 K for 4.5 ps, cooled it to 1400 K in 9 ps and then to 100 K, and relaxed it. r²SCAN in our DFT code at 500 eV (PAW, Γ point, dipole correction) then relaxed it for up to 12 steps, towards 0.12 eV/Å. Atoms tagged 0 stayed where the potentials put them, and those tagged 2 moved as one body. The undoped stacks' and crystalline oxides' values were calculated beforehand in our DFT code, with the same PAW files. A threshold shift is the vacuum step of a blank, which is the same stack with a layer of HfO₂, less this stack's. The learned potential is poor for open 4f shells, so it melted Lu in place of Tm, and only the DFT relaxation tells the two apart. There Tm is trivalent, with its 4f electrons held in the core, so their levels are left out of the gap.", "check_against_measurements": "This method missed its check: for six elements, differences between mean shifts were 0.32 V off, where 0.25 was allowed and predicting no change gives 0.44. That supports a large change's direction, and not its size. The other quantities are unchecked. No measured shift was compared for Po. No measured shift was compared for Tm.", "limits": "There is no silicon channel, gate metal or fixed charge, and the layer was put at the interface by hand. The potentials have no explicit long-range electrostatics. PET-MAD's energies favour large dipoles more than r²SCAN's do, so it probably exaggerates differences between layers. The slab's free faces can set its gap. The melt's height is fixed by an assumed volume for each oxide, which the added thickness mostly repeats.", "note": "This is one small glass. Its step scatters from glass to glass by 0.6 to 1.2 V, depending on the layer, so only the mean of many is a prediction. A state's shares are as our DFT code divides it among the atoms, and another division would give other shares.", "caution": "Some of these results are doubtful; see the notes after them.", "zero_of_the_shifts": "The blank only adds HfO₂ to HfO₂, which should shift nothing, yet its vacuum step lies 0.26 ± 0.05 V from that of the stack with no layer, for an unknown cause. So the zero of these shifts is unsure by about that much, and those from the blank were mostly more negative than the measured ones.", "threshold_shift_of_all_cells_V": {"mean": -0.529, "standard_error": 0.073, "cells": 125, "mean_from_the_stack_with_no_layer": -0.262}, "r2SCAN": {"vacuum_step_hafnia_less_silica_eV": -0.817, "slab_gap_eV": 2.793, "highest_filled_state_shares": {"Si": 0.02, "O": 0.95, "Hf": 0.03, "Tm": 0.0, "Po": 0.0}, "lowest_empty_state_shares": {"Si": 0.02, "O": 0.45, "Hf": 0.01, "Tm": 0.04, "Po": 0.48}, "threshold_shift_V": -1.325, "largest_force_left_eV_per_angstrom": 0.096, "dopants": {"Po": {"effective_coordination_number": 3.29, "oxygen_bond_angstrom": 2.049, "share_of_its_oxygens_on_Si": 0.86, "share_of_its_oxygens_on_Hf": 0.0}, "Tm": {"effective_coordination_number": 4.86, "oxygen_bond_angstrom": 2.199, "share_of_its_oxygens_on_Si": 0.69, "share_of_its_oxygens_on_Hf": 0.38}}, "Si_O_Si_bridges": 35, "oxygens_on_one_Si": 26, "O_O_bonds": 0}, "structure_from_the_learned_potentials": {"cell_angstrom": [10.5, 10.5, 29.0], "elements": "Si Si O O O Si O Si Si O O Si O O Si O O O O O O Si O O Si Si Si Si O O O Si O O O O Si O Si O O O O O Si O O O Si O O Si O Si O O Si O O O Si O Si O O O O O Si O Si O Hf O Hf O O O O O O O O O Hf Hf Hf Hf O O O O O O O Hf Hf Hf O O O O O Hf Hf O O O O Hf O Hf O O O Hf O Hf Hf O Hf O O Hf O O O O Hf Hf Hf O Hf O O O O O Hf O Hf O O O Tm Tm O O Po O O O O O O O O O O O Tm Tm Po Tm Tm", "tags": "110100111011100001001011010000100110001000000011011111000101111100111011111111111121212121222112112221222221222212122122121212212121112121111222111111111111111111111", "positions_angstrom": [[1.333, 6.678, 10.658], [5.795, 7.569, 9.375], [6.332, 1.3, 5.045], [2.086, 0.241, 13.561], [5.314, 8.679, 8.252], [4.929, 1.329, 5.898], [4.665, 0.915, 15.011], [7.714, 3.197, 10.208], [7.008, 9.21, 11.886], [9.841, 3.925, 6.772], [9.112, 2.43, 10.615], [5.242, 0.489, 16.444], [4.476, 4.685, 11.827], [1.359, 10.039, 5.291], [8.41, 9.022, 7.239], [3.289, 8.158, 5.472], [5.456, 6.79, 6.268], [2.098, 5.532, 9.747], [3.045, 9.826, 7.484], [9.927, 9.384, 6.81], [4.535, 6.604, 9.861], [8.284, 3.799, 7.233], [6.425, 2.166, 10.05], [4.224, 1.694, 11.726], [10.483, 0.13, 5.936], [6.751, 7.196, 13.938], [7.74, 1.018, 5.819], [6.879, 6.454, 6.962], [4.402, 2.863, 5.978], [0.426, 1.409, 6.807], [4.485, 0.162, 9.774], [3.821, 6.833, 6.251], [3.861, 0.31, 5.208], [1.488, 2.053, 16.072], [7.199, 4.291, 11.285], [8.003, 7.577, 6.634], [0.567, 2.962, 7.198], [3.082, 6.84, 7.729], [0.147, 2.053, 10.136], [7.867, 2.301, 6.806], [8.279, 9.181, 8.831], [9.19, 0.723, 5.065], [6.716, 6.516, 8.582], [3.444, 5.372, 5.624], [4.472, 10.071, 8.258], [1.948, 3.514, 6.624], [4.301, 0.164, 17.828], [6.387, 0.165, 11.64], [2.856, 9.693, 5.854], [8.323, 7.021, 14.312], [1.277, 2.306, 11.353], [3.435, 5.799, 8.905], [2.375, 7.859, 10.952], [2.008, 3.453, 15.437], [8.104, 3.951, 8.825], [0.556, 2.949, 8.816], [3.469, 4.04, 6.574], [4.138, 7.659, 17.988], [7.447, 10.14, 6.601], [9.383, 2.596, 20.309], [10.476, 1.399, 16.406], [6.364, 8.201, 10.75], [5.969, 4.589, 12.334], [1.416, 5.787, 12.109], [3.98, 4.497, 8.079], [5.157, 0.792, 7.432], [5.286, 4.517, 16.445], [2.592, 9.096, 15.787], [5.425, 1.116, 10.774], [7.414, 4.981, 6.538], [2.4, 9.192, 14.186], [10.403, 7.155, 10.209], [7.6, 6.39, 19.806], [0.482, 5.187, 18.273], [7.654, 1.215, 19.877], [7.846, 5.144, 17.893], [5.928, 1.978, 16.785], [7.484, 7.767, 18.296], [2.509, 4.527, 16.617], [0.307, 0.437, 9.973], [5.7, 5.411, 19.441], [9.51, 0.056, 19.994], [2.37, 9.589, 23.947], [7.669, 10.31, 18.389], [2.368, 2.905, 22.421], [2.211, 3.915, 18.573], [5.867, 8.153, 22.427], [9.376, 9.144, 18.408], [4.118, 6.75, 21.941], [5.824, 2.654, 20.259], [9.369, 9.585, 23.952], [7.617, 9.272, 22.134], [2.367, 1.528, 23.894], [9.272, 5.343, 20.071], [0.7, 2.674, 18.575], [4.12, 0.239, 23.518], [0.582, 6.602, 19.754], [5.138, 2.903, 15.062], [2.368, 6.779, 23.896], [0.618, 9.272, 22.131], [0.621, 6.751, 21.94], [9.925, 0.51, 15.18], [0.618, 4.022, 22.128], [5.868, 2.905, 22.421], [7.619, 0.238, 23.52], [2.366, 4.337, 23.948], [7.616, 6.752, 21.94], [2.417, 7.903, 20.308], [4.117, 1.501, 21.937], [7.618, 5.488, 23.52], [0.62, 1.5, 21.936], [9.368, 2.904, 22.421], [5.984, 6.958, 15.361], [5.869, 4.333, 23.95], [6.076, 9.616, 16.494], [4.118, 5.489, 23.522], [7.619, 1.5, 21.937], [5.95, 9.229, 18.511], [0.619, 5.488, 23.519], [9.369, 6.775, 23.894], [0.659, 1.195, 19.875], [4.118, 4.023, 22.133], [0.662, 8.055, 18.361], [9.368, 8.154, 22.425], [6.117, 6.212, 12.821], [4.121, 9.275, 22.13], [9.368, 1.524, 23.89], [0.794, 4.115, 14.575], [2.369, 8.155, 22.424], [4.103, 1.403, 19.777], [0.619, 0.239, 23.517], [2.548, 5.452, 19.754], [4.081, 6.777, 19.866], [2.823, 6.217, 14.367], [5.868, 9.583, 23.955], [5.763, 0.132, 19.972], [9.369, 4.335, 23.948], [2.389, 0.186, 19.596], [5.965, 3.709, 18.258], [9.302, 7.866, 20.158], [9.41, 3.779, 18.53], [5.869, 1.523, 23.888], [7.619, 4.023, 22.131], [5.865, 6.774, 23.896], [2.347, 9.323, 17.872], [7.876, 6.754, 16.474], [8.623, 9.253, 11.998], [3.315, 3.289, 14.531], [0.833, 6.104, 14.023], [6.246, 3.631, 13.616], [2.42, 2.654, 20.358], [4.032, 2.954, 18.403], [6.555, 8.699, 13.361], [5.83, 7.909, 20.265], [3.592, 8.55, 13.331], [9.208, 8.42, 16.439], [7.638, 2.688, 18.559], [0.889, 8.445, 13.889], [0.278, 0.24, 17.667], [9.52, 2.64, 16.787], [9.424, 9.181, 14.468], [4.071, 6.28, 16.15], [2.435, 0.597, 11.589], [9.746, 9.12, 10.205], [3.755, 6.726, 12.22]]}, "structure_after_r2SCAN": {"cell_angstrom": [10.5, 10.5, 29.0], "elements": "Si Si O O O Si O Si Si O O Si O O Si O O O O O O Si O O Si Si Si Si O O O Si O O O O Si O Si O O O O O Si O O O Si O O Si O Si O O Si O O O Si O Si O O O O O Si O Si O Hf O Hf O O O O O O O O O Hf Hf Hf Hf O O O O O O O Hf Hf Hf O O O O O Hf Hf O O O O Hf O Hf O O O Hf O Hf Hf O Hf O O Hf O O O O Hf Hf Hf O Hf O O O O O Hf O Hf O O O Tm Tm O O Po O O O O O O O O O O O Tm Tm Po Tm Tm", "tags": "110100111011100001001011010000100110001000000011011111000101111100111011111111111121212121222112112221222221222212122122121212212121112121111222111111111111111111111", "positions_angstrom": [[1.119, 6.573, 10.544], [5.778, 7.561, 9.359], [6.332, 1.3, 5.045], [1.885, 0.248, 13.429], [5.314, 8.679, 8.252], [4.929, 1.329, 5.898], [4.475, 0.726, 14.787], [7.694, 3.206, 10.203], [7.016, 9.173, 11.834], [9.841, 3.925, 6.772], [9.108, 2.489, 10.644], [5.055, 0.283, 16.219], [4.325, 4.699, 11.634], [1.359, 10.039, 5.291], [8.41, 9.022, 7.239], [3.289, 8.158, 5.472], [5.456, 6.79, 6.268], [2.063, 5.494, 9.715], [3.045, 9.826, 7.484], [9.927, 9.384, 6.81], [4.474, 6.658, 9.841], [8.284, 3.799, 7.233], [6.442, 2.125, 10.058], [4.236, 1.671, 11.745], [10.483, 0.13, 5.936], [6.706, 7.065, 13.804], [7.74, 1.018, 5.819], [6.879, 6.454, 6.962], [4.402, 2.863, 5.978], [0.426, 1.409, 6.807], [4.486, 0.153, 9.774], [3.821, 6.833, 6.251], [3.861, 0.31, 5.208], [1.365, 1.961, 15.911], [7.096, 4.332, 11.194], [8.003, 7.577, 6.634], [0.567, 2.962, 7.198], [3.082, 6.84, 7.729], [0.13, 2.084, 10.151], [7.867, 2.301, 6.806], [8.279, 9.181, 8.831], [9.19, 0.723, 5.065], [6.716, 6.516, 8.582], [3.444, 5.372, 5.624], [4.472, 10.071, 8.258], [1.948, 3.514, 6.624], [4.139, -0.045, 17.613], [6.38, 0.128, 11.657], [2.856, 9.693, 5.854], [8.278, 6.767, 14.077], [1.281, 2.349, 11.333], [3.408, 5.789, 8.899], [2.028, 7.877, 10.788], [1.879, 3.349, 15.245], [8.104, 3.951, 8.825], [0.556, 2.949, 8.816], [3.469, 4.04, 6.574], [3.994, 7.443, 17.767], [7.447, 10.14, 6.601], [9.228, 2.346, 20.098], [10.363, 1.262, 16.229], [6.343, 8.184, 10.727], [5.803, 4.578, 12.18], [1.237, 5.774, 12.035], [3.98, 4.497, 8.079], [5.157, 0.792, 7.432], [5.188, 4.28, 16.22], [2.42, 9.038, 15.596], [5.426, 1.092, 10.79], [7.414, 4.981, 6.538], [2.227, 9.19, 14.008], [10.171, 6.922, 10.04], [7.448, 6.16, 19.584], [0.32, 4.976, 18.051], [7.505, 0.958, 19.659], [7.679, 4.895, 17.732], [5.772, 1.751, 16.562], [7.368, 7.519, 18.041], [2.411, 4.415, 16.424], [0.287, 0.464, 9.998], [5.525, 5.174, 19.205], [9.367, -0.187, 19.781], [2.222, 9.336, 23.722], [7.53, 10.069, 18.158], [2.22, 2.652, 22.197], [2.072, 3.69, 18.354], [5.719, 7.901, 22.202], [9.242, 8.926, 18.191], [3.97, 6.498, 21.716], [5.681, 2.408, 20.024], [9.222, 9.332, 23.727], [7.47, 9.02, 21.91], [2.219, 1.276, 23.669], [9.127, 5.116, 19.875], [0.546, 2.472, 18.388], [3.972, -0.013, 23.294], [0.437, 6.375, 19.533], [4.996, 2.706, 14.83], [2.22, 6.527, 23.672], [0.47, 9.02, 21.907], [0.473, 6.499, 21.716], [9.826, 0.389, 14.988], [0.47, 3.77, 21.904], [5.72, 2.653, 22.197], [7.471, -0.014, 23.295], [2.218, 4.085, 23.723], [7.469, 6.5, 21.716], [2.275, 7.673, 20.062], [3.969, 1.249, 21.713], [7.471, 5.236, 23.296], [0.473, 1.248, 21.711], [9.221, 2.652, 22.196], [5.98, 6.774, 15.231], [5.722, 4.081, 23.726], [5.894, 9.412, 16.258], [3.97, 5.236, 23.298], [7.472, 1.248, 21.712], [5.825, 8.992, 18.263], [0.471, 5.236, 23.294], [9.221, 6.523, 23.67], [0.511, 0.965, 19.656], [3.971, 3.77, 21.909], [0.513, 7.826, 18.13], [9.221, 7.902, 22.201], [5.935, 6.194, 12.688], [3.974, 9.022, 21.905], [9.22, 1.272, 23.665], [0.687, 4.072, 14.408], [2.222, 7.903, 22.2], [3.952, 1.171, 19.554], [0.471, -0.013, 23.293], [2.402, 5.218, 19.535], [3.942, 6.533, 19.654], [2.755, 6.205, 14.217], [5.72, 9.33, 23.731], [5.613, -0.115, 19.731], [9.221, 4.083, 23.724], [2.24, -0.044, 19.397], [5.836, 3.456, 18.04], [9.15, 7.632, 19.924], [9.256, 3.548, 18.357], [5.722, 1.27, 23.664], [7.471, 3.77, 21.907], [5.718, 6.522, 23.672], [2.235, 9.081, 17.702], [7.891, 6.462, 16.265], [8.634, 9.208, 11.884], [3.183, 3.163, 14.332], [0.766, 6.069, 13.971], [6.063, 3.571, 13.423], [2.278, 2.422, 20.13], [3.883, 2.73, 18.182], [6.643, 8.628, 13.331], [5.698, 7.663, 20.028], [3.411, 8.621, 13.074], [9.097, 8.228, 16.208], [7.505, 2.419, 18.333], [0.748, 8.398, 13.69], [0.134, 0.08, 17.47], [9.384, 2.499, 16.569], [9.258, 9.088, 14.265], [4.025, 6.062, 15.985], [2.412, 0.656, 11.546], [9.854, 9.021, 10.135], [3.545, 6.736, 12.064]]}, "notes_on_the_results": {"known_limit": "Where our DFT code holds a lanthanide's 4f shell in the core, it uses pslibrary's PAW files with an added f projector. That projector was set by agreement with VASP, so a repeat in VASP isn't wholly independent. "}, "run_times": ["melt and quench of 2 cells with the learned potential PET-MAD, 64 runs (165 atoms): 2,279 to 7,648 s each on 4 vCPUs (AMD EPYC, Intel Xeon).", "r²SCAN relaxation in our DFT code, 127 runs (165 atoms): 363 to 1,879 s each on 16 vCPUs (AMD EPYC, Intel Xeon).", "HSE06 single point in our DFT code, 4 runs (165 atoms): 775 to 1,304 s each on 16 vCPUs (AMD EPYC, Intel Xeon)."]}